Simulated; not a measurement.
{"formula": "FeOF", "space_group": "Pmn2_1", "property": "effective masses", "method": {"name": "r²SCAN+U without spin–orbit coupling or phonons, as the bare bands' conductivity masses, averaged over each edge's carriers at 300 K", "program": "The DFT code and BoltzTraP2 26.3.1"}, "notes": ["A carrier's mass is the harmonic mean over directions.", "The distance to the next band is the least at one k-point, among the states within 0.1 eV of the edge.", "The moments are held in their order, which a real crystal may have lost at 300 K. Another order, even of nearly the same energy, can halve or double a heavy mass.", "These masses can depend strongly on the U, and with the same U two codes differed by a quarter in one of our tests. Real carriers in such a crystal may hop as small polarons, which are left out.", "Coordinates of k are in the reciprocal axes of the conventional cell.", "The remaining notes are on the crystal's structure and ground state.", "A non-collinear magnetic order, of which none was calculated, may be lower.", "In our tests on oxides, the gap in r²SCAN with a U missed measured ones by 0.5 eV on average, and was about as often too wide as too narrow.", "r²SCAN+U can choose the wrong magnetic order, or give one to a crystal that really has none."], "caution": "Some of these results are doubtful; see the notes after them.", "structure": {"cell": {"a": 3.044, "b": 4.641, "c": 4.695}, "sites": [["Fe", "2a", 0, 0.2078, 0], ["O", "2a", 0, 0.9474, 0.3061], ["F", "2a", 0, 0.5494, 0.7]], "relaxed_in": "r²SCAN+U (U = 2.5 eV on Fe)", "starting_structure": "a calculated one from the Materials Project"}, "values": {"electron_mass_mₑ": 15, "electron_masses_by_direction_mₑ": {"along a": 9.1, "along c": 14, "along b": 44}, "electron_density_of_states_mass_mₑ": 17, "effective_density_of_conduction_states_at_300_K_per_cm3": 1.7e+21, "conduction_bottom_at": "Γ", "distance_to_the_next_conduction_band_of_its_spin_eV": 0.06, "hole_mass_mₑ": 3.0, "hole_masses_by_direction_mₑ": {"along a": 1.4, "along c": 5.5, "along b": 7.0}, "hole_density_of_states_mass_mₑ": 9.0, "effective_density_of_valence_states_at_300_K_per_cm3": 6.8e+20, "valence_top_at": "near k = (0, 0.24, 0.24)", "distance_to_the_next_valence_band_of_its_spin_eV": 0.07}, "ground_state": {"method": "r²SCAN+U", "program": "dft", "energy_above_hull_meV_per_atom": 7, "magnetic_order": "antiferromagnetic"}, "notes_on_the_results": {"notes": ["The valence band comes within 0.02 eV of its top at a point near k = (0, 0.27, 0.22) too."], "on_the_method": {"known_error": "We have no test on magnets or on bands as narrow as its electrons', whose masses depend strongly on the functional and the U, and whose real carriers often hop as small polarons."}}, "run_times": {"this_property": ["r²SCAN+U single point with band energies, 5 runs (6 atoms, 540 k-points, spin-polarised): from 10 s (bands at 216 k-points) to 13 s (bands at 320 k-points) on 16 vCPUs (AMD EPYC), summing to 60 s.", "r²SCAN+U single point with band energies (6 atoms, 540 k-points, bands at 1 k-point, spin-polarised): 18 s on 4 vCPUs (AMD EPYC).", "BoltzTraP2, band interpolation and Boltzmann transport (6 atoms, 10 bands, 746 irreducible k-points): 20 s on 4 vCPUs (Intel Xeon).", "Together these used 19 vCPU-minutes."]}}